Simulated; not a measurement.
{"formula": "Li2CrTc3O8", "space_group": "R3m", "property": "refractive index and optical absorption", "method": {"name": "r²SCAN+U by independent particles, moved to HSE06's gap, without excitons, local fields, phonons or spin–orbit coupling", "program": "dft", "known_error": "We have no test on magnets, and in our tests on 54 other crystals with direct gaps over 1.2 eV, it missed the refractive index measured below the gap by 3% on average."}, "notes": ["The onsets share the error of HSE06's gap. In our tests on 44 magnetic insulators of 3d metals, HSE06 missed the measured gap, mostly an edge of absorption, by 0.7 eV on average, and was usually too wide.", "Coordinates of k are in the reciprocal axes of the conventional cell.", "The remaining notes are on the crystal's structure and ground state.", "r²SCAN+U can choose the wrong magnetic order, or give one to a crystal that really has none."], "caution": "Some of these results are doubtful; see the notes after them.", "values": {"refractive_index_at_long_wavelengths": 3.06, "electronic_permittivity": 9.35, "refractive_index_at_589_nm": 2.71, "refractive_index_at_589_nm_by_polarisation": {"across c": 2.87, "along c": 2.37}, "birefringence_at_long_wavelengths": 0.858, "birefringence_at_589_nm": 0.506, "abbe_number": null, "onset_of_direct_absorption_at_1_per_μm_eV": 0.95, "onset_above_band_gap_eV": 0.28, "onset_of_direct_absorption_at_10_per_μm_eV": 1.1, "direct_absorption_at_589_nm_per_μm": 5.1, "efficiency_of_an_ideal_solar_cell_0.5_μm_thick_by_direct_absorption_percent": 18.1}, "structure": {"cell": {"a": 5.671, "c": 15.478}, "sites": [["Li", "3a", 0, 0, 0], ["Li", "3a", 0, 0, 0.2522], ["Cr", "3a", 0, 0, 0.6112], ["Tc", "9b", 0.1865, 0.8135, 0.4545], ["O", "3a", 0, 0, 0.3908], ["O", "3a", 0, 0, 0.8772], ["O", "9b", 0.1513, 0.8487, 0.6978], ["O", "9b", 0.178, 0.822, 0.1964]], "relaxed_in": "r²SCAN+U (U = 1 eV on Cr)", "starting_structure": "a guess, made by putting other elements into another crystal's structure, and relaxing or resizing it with learned potentials"}, "ground_state": {"method": "r²SCAN+U", "program": "dft", "energy_above_hull_meV_per_atom": 0, "magnetic_order": "ferromagnetic"}, "notes_on_the_results": {"notes": ["Those differ slightly, which adds to the error of any difference between the runs, and can by itself fail a check.", "Every transition is moved up by 0.55 eV, which makes the least direct gap 0.95 eV, as in HSE06. The band gap in HSE06 is 0.67 eV, and without phonons nothing is absorbed between the two.", "The transition across r²SCAN+U's least direct gap, at the zone-boundary point k = (0, 0, 1.5), is weak: its Kane energy 2|p|²/m is 0.33 eV, as a mean over polarisations (0.49 across c and 0.00 along c). That is summed over the 2 transitions within about 0.03 eV of the lowest. No transition at that point up to 3.0 eV higher has a mean Kane energy of 1 eV.", "Some polarisation reaches 1 per μm at 0.95 eV, and at 1.28 eV all of them do, a spread of 0.34 eV. By axis, it is first reached at 0.95 eV across c and 1.28 eV along c.", "Up to 8 eV, the mean ε₂, smoothed by 0.1 eV, has peaks of 7.2 at 1.4 eV, 1.5 at 2.3 eV, 5.3 at 3.4 eV and 16 at 4.1 eV.", "Light of 589 nm lies above the direct gap, so the index there is the real part of a complex one, which we haven't tested and which can change fast with the wavelength. The mean index rises by 0.3028 from 656 to 486 nm, for an Abbe number of 5.7, which doesn't count, since the crystal absorbs at or near those wavelengths.", "Sunlight (AM1.5G) offers 61.1 mA/cm² above the band gap of 0.67 eV, of which a film 500 nm thick on a mirror, with no reflection at its front, absorbs 50.6 by direct transitions. With only the radiative loss of a perfect absorber with that gap, a film's efficiency would be 18.1%. That is as uncertain as the absorption near the edge.", "The shift exceeds the gap that it corrects, so the strength of the absorption near the edge is uncertain. Where that absorption is strong, the index is uncertain too, even at long wavelengths. In a magnet one shift for all transitions is crude, and those within an ion's own shell, which colour many such crystals, are missing.", "HSE06 can hold up moments and open a false gap in a compound of a 4d or 5d metal that is really a metal, as many ruthenates and molybdates are.", "The remaining notes are on the crystal's structure and ground state.", "The crystal's relaxation began in space group Cm with 14 atoms in the primitive cell, and ended within 0.03 Å of the higher symmetry of space group R3m.", "The crystal has moments on Tc, which has no U, and in our tests on such compounds so narrow a gap in r²SCAN+U was typically a seventh of HSE06's."]}, "run_times": {"this_property": ["HSE06 single point, 2 runs (14 atoms, 4×4×4 k-mesh, spin-polarised): 20 to 54 s each on 16 vCPUs (AMD EPYC).", "PBEsol+U single point (14 atoms, 16 k-points, spin-polarised): 5 s on 4 vCPUs (Intel Xeon).", "PBEsol+U search for the lowest filling of the orbitals (14 atoms, 16 k-points, spin-polarised, light settings): 2.8 min on 4 vCPUs (Intel Xeon).", "PBEsol+U single point (14 atoms, 16 k-points, spin-polarised): 13 s on 4 vCPUs (Intel Xeon).", "HSE06 single point with band energies (14 atoms, 4×4×4 k-mesh, bands at 3 k-points, spin-polarised): 38 s on 16 vCPUs (AMD EPYC).", "r²SCAN+U single point with independent-particle optics (14 atoms, 320 k-points, 115 bands, k·p interpolation between the k-points, spin-polarised): 2.3 min on 4 vCPUs (Intel Xeon).", "r²SCAN+U single point with independent-particle optics (14 atoms, 320 k-points, 1 k-point for the optics, 37 empty bands, spin-polarised): 1.9 min on 4 vCPUs (Intel Xeon).", "Together these used 59 vCPU-minutes."]}}